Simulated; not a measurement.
{"formula": "AgBi2Se3Cl", "space_group": "P2_1/m", "property": "point defect", "of": {"defect": "Ag on Bi's site", "site": ["Bi", "2e", 0.1912, 0.25, 0.9329]}, "method": {"name": "DD-RSH-CAM supercell at one k-point, with the atoms held where r²SCAN+rVV10 left them after a search in PBEsol, and corrected for its size", "program": "VASP 6.6.1, with our DFT code for the band gap and the permittivities, and pydefect 0.10.1 for the correction"}, "notes": ["Charges from 0 to −4 were calculated, in a supercell of 56 atoms whose images lie 11.5 Å apart. There, at one mean-value k-point, away from Γ, VASP relaxed 16 defect structures with PBEsol, and then, with r²SCAN+rVV10, the best at each charge that the defect held. A relaxation stops, often at its first step in the second functional, once it is predicted to gain under 4 meV more in the first or 8 meV in the second, and that gain is counted. One that runs out of steps may have up to 50 meV left. The size correction (after Kumagai and Oba) uses a static permittivity of 21 to 115 by axis. Of two sites it is on the one that is lowest at a charge of −2, by 0.22 eV in PBEsol. Its other charges were started only there, and on another site its levels may differ.", "VASP then ran DD-RSH-CAM on two of the defect's structures and on the perfect cell, with the atoms held. Those are the states that were stable in r²SCAN or might become so, with any other spin that lay lowest in PBEsol but that neither of the two could hold, and the hybrid hasn't tested any other charge. The valence-band top is the perfect cell's highest level, moved by r²SCAN's step from its k-point to the true top, and the gap of 1.2 eV is DD-RSH-CAM's by our DFT code. These values leave out spin–orbit coupling, which narrows the ground state's gap by 0.23 eV. DD-RSH-CAM's share of exact exchange falls from 100% at short range to 8% at long range, which is the inverse of the crystal's electronic permittivity, and is half way between at 0.4 Å.", "Where Ag has a partly filled d or f shell, its levels are less sure, since its structures and spins come from semilocal functionals, and a hybrid too can misplace such a shell.", "Each charge's spin was chosen at a k-point that splits degenerate levels, and in PBEsol unless another came close there, so a higher one may be the true one. Only the nearest neighbours are listed, so longer bonds may be left out.", "The remaining notes are on the crystal's structure and ground state.", "r²SCAN+rVV10 puts Cu's and Ag's filled d levels too high, so such a compound's gap is typically 0.6 to 1.1 eV too narrow, and can close.", "With spin–orbit coupling a gap in r²SCAN+rVV10 is usually too narrow, so it needn't be nearer the real one than the gap without."], "caution": "Some of these results are doubtful; see the notes after them.", "structure": {"cell": {"a": 8.025, "b": 4.105, "c": 11.145, "beta": 104.13}, "sites": [["Ag", "2e", 0.0488, 0.25, 0.4136], ["Bi", "2e", 0.1912, 0.25, 0.9329], ["Bi", "2e", 0.5334, 0.25, 0.3425], ["Se", "2e", 0.0458, 0.25, 0.151], ["Se", "2e", 0.2024, 0.25, 0.6649], ["Se", "2e", 0.69, 0.25, 0.5884], ["Cl", "2e", 0.5948, 0.25, 0.9021]], "relaxed_in": "r²SCAN+rVV10", "starting_structure": "a measured one from the Crystallography Open Database"}, "values": {"host_band_gap_eV": 1.17, "stable_charges": [0, -1, -2], "further_charges_may_be_stable": true, "transition_levels": [{"charges": "0/-1", "above_valence_band_eV": null, "below_conduction_band_eV": null}, {"charges": "-1/-2", "above_valence_band_eV": null, "below_conduction_band_eV": null}]}, "ground_state": {"method": "r²SCAN+rVV10", "program": "our DFT code", "energy_above_hull_meV_per_atom": 0, "magnetic_order": "none"}, "notes_on_the_results": {"notes": ["A carrier is widely spread in the hybrid. In so small a cell its exchange with itself and the size correction then make its level too deep, so that isn't settled. In our tests such acceptors came out 0.15 to 0.35 eV deeper than measured.", "As the Fermi level rises through the gap, the defect's charge goes from 0 to −1, then −2. (0/−1) isn't settled: at a charge of 0, a further hole may well be held like the one before it, but this method can't show by how much. (−1/−2) isn't settled, and came out 0.19 eV above the valence-band top and 0.98 eV below the conduction-band bottom. It isn't known whether the defect can turn positive.", "Counting from the valence-band top, the study from r²SCAN+rVV10's energies, in HSE06's gap of 1.1 eV, has (0/−1) shallow, under 0.01 eV from the valence-band top by a hydrogen-like model; (−1/−2) shallow, under 0.01 eV from the valence-band top by a hydrogen-like model.", "At a charge of −2, it has 4 Se at 2.71 to 2.99 Å and 3 Cl at 3.02 to 3.51 Å, where Bi had 4 Se at 2.80 to 3.01 Å and 3 Cl at 3.00 to 3.34 Å. At a charge of −1, with one unpaired electron and 41% of the atoms' spin on two Se and one Ag, it has 4 Se at 2.63 to 2.88 Å and 2 Cl at 3.11 to 3.15 Å, where Bi had 4 Se at 2.80 to 3.01 Å and 3 Cl at 3.00 to 3.34 Å (of which 1 Cl is now 3.65 Å away), and lies 0.3 Å off the site.", "At a charge of −1 a carrier has a wide orbital, which in so small a cell gains up to 0.13 eV too much by exchange with itself, so it may be bound that much less."], "on_the_method": {"known_error": "This sort of defect wasn't checked systematically, but donors' levels deeper than 0.1 eV were 0.4 eV from measured ones on average, and anion vacancies' 0.2 eV."}}, "run_times": {"this_property": ["Our DFT code, r²SCAN DFPT permittivity and Born charges with their ground state (14 atoms, 70 k-points, 270-point k-mesh for the density and further k-points of its own for the field's response): 3.1 min on 16 vCPUs (AMD EPYC).", "Our DFT code, RPA@r²SCAN dielectric matrix at one q-point with its ground state (14 atoms, 2 k-points, 1,485 empty bands, 150 eV screening cutoff): 44 s on 16 vCPUs (AMD EPYC).", "Our DFT code, DD-RSH-CAM single point, 2 runs (14 atoms, 48 k-points): 3.6 to 4.2 min each on 16 vCPUs (AMD EPYC).", "Our DFT code, DD-RSH-CAM's screened stand-in single point with band energies (14 atoms, 48 k-points, bands at 7 k-points): 5.8 min on 16 vCPUs (AMD EPYC).", "Our DFT code, r²SCAN single point (14 atoms, 30 k-points): 15 s on 4 vCPUs (AMD EPYC).", "Our DFT code, r²SCAN single point (14 atoms, 120 k-points): 10 s on 16 vCPUs (AMD EPYC).", "Our DFT code, r²SCAN single point with band energies, 2 runs (14 atoms, 70 k-points): 16 s (bands at 79 k-points) and 20 s (bands at 134 k-points) on 16 vCPUs (AMD EPYC).", "Our DFT code, r²SCAN single point with band energies, 3 runs (14 atoms, 70 k-points): from 20 s (bands at 5 k-points) to 22 s (bands at 10 k-points) on 4 vCPUs (AMD EPYC), summing to 63 s.", "Our DFT code, HSE06 single point with band energies (14 atoms, 48 k-points, bands at 6 k-points): 5.1 min on 16 vCPUs (AMD EPYC).", "Our DFT code, HSE06 single point (14 atoms, 48 k-points): 3.6 min on 16 vCPUs (AMD EPYC).", "Our DFT code, r²SCAN single point with band energies (14 atoms, 70 k-points, bands at 4 k-points): 19 s on 4 vCPUs (AMD EPYC).", "Our DFT code, r²SCAN DFPT Γ-point phonons, permittivity and Born charges with their ground state (14 atoms, 70 k-points, 270-point k-mesh for the density and further k-points of its own for the field's response): 5.3 min on 16 vCPUs (AMD EPYC).", "Our DFT code, r²SCAN DFPT Γ-point phonons with their ground state (14 atoms, 240 k-points): 2.6 min on 16 vCPUs (AMD EPYC).", "pydefect, finite-size charge corrections, 16 runs: 2 to 4 s each on 4 vCPUs, summing to 46 s.", "Its runs, timed or not, include those on the perfect crystal, and the semilocal search for the defect's structures."]}}